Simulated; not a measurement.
{"reaction": "[Hf(OMe)4]2 → 2 Hf(OMe)4", "what": "Splitting the dimer of tetramethoxohafnium, in the gas", "ligands": {"OMe": "methoxo"}, "about": "Each species is calculated as one uncharged molecule in vacuum, in its lowest form found, whatever its form in a real solid, liquid or vapour. Molecules are chosen to fill series, and some have never been made.", "series": ["Splitting the dimer of M(OMe)4, in the gas", "Splitting the dimer of HfZ4, in the gas"], "method": {"program": "The DFT code, in Gaussian basis sets, with all electrons and scalar relativity (X2C).", "structures": "Shapes, conformers and spins were searched with the learned potential OrbMol-v2. The lowest few of each spin were then relaxed in PBE0-D3(BJ), which also gave the harmonic vibrations. That used x2c-TZVPPall on C and H, and the energies' basis on other atoms.", "energies": "Single points on those structures, each with a search for lower electronic states, in x2c-TZVPPall (quadruple zeta from K on) with added diffuse functions, and with no counterpoise correction. Open shells are unrestricted, and so is a singlet where that lowers it. Each species has the spin that is lowest in ωB97M-V, which is the main method. ωB97M(2) is a double hybrid.", "thermal_terms": "An ideal gas at 1 bar, of rigid rotors with PBE0-D3(BJ)'s unscaled harmonic vibrations. The entropy of modes under about 100 cm⁻¹ is damped by Grimme's formula. Only one conformer counts, so entropies and free energies of floppy molecules are rough. All the methods share these terms, and the spin–orbit shift.", "charges_and_bond_orders": "Intrinsic charges and spin populations come from the DFT code's own form of intrinsic atomic orbitals, and bond orders are Wiberg–Mayer indices in similar orbitals.", "spin_orbit_coupling": "Its shift is that of self-consistent two-component PBE0, in a triple-zeta basis with spin–orbit core potentials on heavy atoms. A light degenerate radical has its first-order lowering instead, and a free F, Cl or Br atom has its hydride's shift plus that lowering (an atom's from the DFT code's built-in PBE atom)."}, "check_against_measurements": "This reaction counts as unchecked, as the check had too few cases like it. On 20 measured enthalpies of splitting dimers (halides of Li, Na, K, Al, Ga, In, Sn and Fe, and Al2Me6), ωB97M-V is off by a mean of 5 kJ/mol (3.1%), and passes the marks that were set beforehand.", "check_of_the_search": "Of 139 random reactions that were searched again, with 2.5 times the effort and other random starts, 0 of 263 species and 2 of 32 saddles came out over 4 kJ/mol lower. The largest fall in a barrier was 41 kJ/mol (13%). The reaction enthalpies moved by a mean of 0.1 kJ/mol (0.04%). That leaves out 1 whose repeat hadn't ended.", "products_less_reactants": {"enthalpy_at_298_K_kJ_per_mol": {"ωB97M-V": 148.9, "PBE0-D3(BJ)": 132.2, "r²SCAN-D4": 138.8, "ωB97M(2)": 154.3}, "agreement": "The 4 values agree on its sign. They span 22 kJ/mol, or 15% of ωB97M-V's.", "its_parts_kJ_per_mol": {"ωB97M-V electronic energy": 154.8, "spin–orbit shift": -0.3, "PBE0-D3(BJ) zero-point energy": -7.3, "heating to 298 K": 1.8}, "PBE0-D3(BJ)_entropy_at_298_K_J_per_mol_K": 184, "ωB97M-V_Gibbs_energy_at_1_bar_kJ_per_mol": {"298 K": 94, "500 K": 58, "700 K": 24}, "D3(BJ)_dispersion's_part_of_PBE0's_value_kJ_per_mol": 32.1}, "ceilings_on_the_rate": {"method": "A rough ceiling, as no path was searched: the equilibrium constant, times the rate at which the two products would rejoin if every collision of hard spheres 5 Å across did so, and at most kT/h. A barrier to rejoining, a change of spin or the need to line up makes the real rate lower, perhaps by powers of ten. It's the forward rate alone, in the high-pressure limit, so a small molecule at a reactor's pressure can be far slower, and a surface far faster. The rates aren't checked against measurements, and an error of 10 kJ/mol changes one 8-fold at 300 °C. The methods share their entropies, whose error can be tenfold too, and isn't in the spread.", "200 °C": {"log10_of_the_rate_per_s": {"ωB97M-V": 2.2, "PBE0-D3(BJ)": 4.1, "r²SCAN-D4": 3.4, "ωB97M(2)": 1.7}, "spread_across_methods_in_powers_of_ten": 2.4, "in_ωB97M-V": {"set_by": "the products' parting", "ΔH_kJ_per_mol": 147, "log10_of_the_prefactor_of_exp(−ΔH/RT)_per_s": 18.4}}, "300 °C": {"log10_of_the_rate_per_s": {"ωB97M-V": 5.0, "PBE0-D3(BJ)": 6.5, "r²SCAN-D4": 5.9, "ωB97M(2)": 4.5}, "spread_across_methods_in_powers_of_ten": 2.0, "in_ωB97M-V": {"set_by": "the products' parting", "ΔH_kJ_per_mol": 145, "log10_of_the_prefactor_of_exp(−ΔH/RT)_per_s": 18.2}}, "400 °C": {"log10_of_the_rate_per_s": {"ωB97M-V": 6.9, "PBE0-D3(BJ)": 8.2, "r²SCAN-D4": 7.7, "ωB97M(2)": 6.5}, "spread_across_methods_in_powers_of_ten": 1.7, "in_ωB97M-V": {"set_by": "the products' parting", "ΔH_kJ_per_mol": 143, "log10_of_the_prefactor_of_exp(−ΔH/RT)_per_s": 18.0}}}, "species": [{"species": "[Hf(OMe)4]2", "name": "tetramethoxohafnium dimer", "formula": "C8H24Hf2O8", "spin": "singlet", "starts_relaxed": {"by the learned potential": 88, "by DFT, until clearly higher": 4}, "in_PBE0-D3(BJ)": {"bonds_to_the_centre": [{"ligand": "OMe", "count": 6, "distances_Å": {"Hf–O": 1.927}, "bond_order": 0.95, "relaxed_force_constant_N_per_m": 287, "ligand's_intrinsic_charge_e": -0.4}, {"ligand": "OMe", "count": 2, "binds": "bridging", "distances_Å": {"Hf–O": [2.102, 2.195]}, "sum_of_those_bonds'_orders": 0.93, "ligand's_intrinsic_charge_e": -0.4}], "angles_degrees": {"O–Hf–O": [69, 90, 91, 101, 112, 121, 122, 161]}, "distance_between_the_centres_Å": 3.532, "bond_order_between_the_centres": 0.0, "centre's_charge_e": {"intrinsic": 1.58, "Bader": 2.71}, "dipole_moment_D": 0.06, "highest_filled_level_eV": -7.34, "orbital_gap_eV": 7.05, "zero_point_energy_kJ_per_mol": 873.7, "entropy_at_298_K_J_per_mol_K": 877, "strongest_harmonic_infrared_bands_[cm⁻¹,km/mol]": [[1099, 375], [1210, 1107], [1216, 683], [1251, 871], [2996, 775]], "atoms_Å": "Hf 0.000 0.000 0.000; C 1.676 -1.787 -2.117; O 1.121 -0.761 -1.371; H 2.755 -1.637 -2.238; H 1.522 -2.760 -1.636; H 1.228 -1.829 -3.116; C -3.086 0.250 -0.937; O -1.745 0.470 -0.666; H -3.466 -0.623 -0.394; H -3.245 0.078 -2.007; H -3.687 1.118 -0.643; C 0.618 2.465 -1.847; O 0.738 2.002 -0.518; H 1.015 3.477 -1.930; H 1.172 1.805 -2.521; H -0.433 2.466 -2.145; C -0.733 -2.710 1.752; O -0.423 -1.574 1.029; H -0.332 -2.656 2.772; H -1.818 -2.843 1.827; H -0.314 -3.604 1.277; Hf 1.557 2.946 1.173; C -0.107 4.768 3.262; O 0.431 3.721 2.531; H 0.062 5.731 2.766; H 0.343 4.818 4.260; H -1.188 4.637 3.387; C 4.636 2.646 2.141; O 3.293 2.465 1.857; H 5.047 3.507 1.601; H 4.789 2.815 3.213; H 5.214 1.760 1.855; C 0.924 0.489 3.024; O 0.809 0.949 1.693; H 0.474 -0.499 3.122; H 0.417 1.183 3.700; H 1.979 0.433 3.307; C 2.348 5.632 -0.589; O 2.002 4.511 0.139; H 2.089 5.516 -1.649; H 3.426 5.822 -0.529; H 1.827 6.520 -0.214"}}, {"species": "Hf(OMe)4", "name": "tetramethoxohafnium", "formula": "C4H12HfO4", "spin": "singlet", "starts_relaxed": {"by the learned potential": 32, "by DFT, until clearly higher": 1}, "in_PBE0-D3(BJ)": {"bonds_to_the_centre": [{"ligand": "OMe", "count": 4, "distances_Å": {"Hf–O": 1.915}, "bond_order": 0.96, "relaxed_force_constant_N_per_m": 408, "ligand's_intrinsic_charge_e": -0.39}], "angles_degrees": {"O–Hf–O": [109, 110]}, "centre's_charge_e": {"intrinsic": 1.58, "Bader": 2.69}, "dipole_moment_D": 0.06, "highest_filled_level_eV": -7.51, "orbital_gap_eV": 7.24, "zero_point_energy_kJ_per_mol": 433.2, "entropy_at_298_K_J_per_mol_K": 530, "strongest_harmonic_infrared_bands_[cm⁻¹,km/mol]": [[210, 117], [489, 280], [1229, 2054], [3002, 508], [3067, 325]], "atoms_Å": "Hf 0.000 0.000 0.000; C -1.729 -0.359 2.786; O -1.004 -0.218 1.616; H -2.666 -0.895 2.602; H -1.158 -0.920 3.533; H -1.976 0.620 3.212; C -1.537 -1.519 -2.493; O -0.899 -0.893 -1.437; H -1.780 -0.801 -3.283; H -0.901 -2.298 -2.926; H -2.470 -1.989 -2.163; C 3.018 -1.276 0.395; O 1.749 -0.748 0.228; H 3.200 -2.086 -0.318; H 3.142 -1.680 1.406; H 3.783 -0.508 0.240; C 0.259 3.214 -0.699; O 0.148 1.866 -0.403; H 1.310 3.503 -0.807; H -0.257 3.451 -1.635; H -0.182 3.825 0.096"}}], "notes_on_the_results": {"remarks": ["The dimer is bridged by 2 OMe."]}, "run_times": ["search over shapes, conformers and spins, with the learned potential OrbMol-v2, 2 runs (21 to 42 atoms): 111 to 1,424 s each on 4 vCPUs (AMD EPYC).", "PBE0-D3(BJ) relaxations and vibrations, in the DFT code (42 atoms): 1,191 s on 32 vCPUs (AMD EPYC).", "single points in four functionals, with PBE0's charges and bond orders, in the DFT code (42 atoms): 241 s on 32 vCPUs (AMD EPYC).", "PBE0-D3(BJ) relaxations and vibrations, in the DFT code (21 atoms): 184 s on 8 vCPUs (AMD EPYC).", "single points in four functionals, with PBE0's charges and bond orders, in the DFT code (21 atoms): 114 s on 8 vCPUs (AMD EPYC).", "PBE0 single points without and with spin–orbit coupling, in the DFT code (42 atoms): 69 s on 16 vCPUs (Intel Xeon).", "PBE0 single points without and with spin–orbit coupling, in the DFT code (21 atoms): 9 s on 8 vCPUs (AMD EPYC)."]}